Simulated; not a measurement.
{"material": "Pm-3m LiTl(110) on P-62m TaN(10-11)", "family": "joints between two conductors", "design": {"substrate": "TaN", "film": "LiTl", "fit": 1}, "method": "One abrupt interface between two stoichiometric slabs in vacuum, at 0 K, with the film strained to the substrate. Indices are on the axes of each space group's standard setting. Each crystal was relaxed beforehand in r²SCAN+rVV10 in VASP. The learned potential PET-MAD ranked its faces and endings, and with D3 chose the arrangement, and but for magnetic metals and some other magnets set the film's thinning and inner displacements and each slab's far face, which DFT holds as they are. r²SCAN+rVV10 in our DFT code (PAW, 480 eV, dipole correction) relaxed up to 6 Å on each side of the interface, and the same atoms of each slab alone, for up to three pairs of endings. The values are those of the pair with the highest work of separation less the cost of its two cuts, which is the potential's less what the bare slabs gain in DFT.", "check_against_measurements": {"summary": "The works were compared with published values for 30 pairs. The 6 pairs of solid elements, whose values rest on estimated surface energies, were 0.27 J/m² off (root mean square), but the 24 of a metal on a carbide, nitride or boride, mostly measured as liquid drops and then raised by 28% (the median by which the solid metals' calculated surface energies exceed their liquids' measured surface tensions), were 1.3 J/m² too high on average, and their differences hardly beat predicting none (1.15 against 1.26 J/m²). The work functions of 41 faces, nearly all of elements, were 0.31 eV off, and 0.11 eV too low on average. Works between other compounds, and the distance, are unchecked. About a fifth of the library was added after this comparison: most of its magnets, ordered alloys and semimetals, every crystal of over 24 atoms, and those with Pr, Nd or a noble gas.", "properties": {"work of separation": {"bar": "missed, with an error in a change of 1.18 J/m², against a bar of 0.45 and 1.44 for predicting no change", "least_change_taken_as_resolved": "1.45 J/m²"}, "contact potential": {"bar": "missed, with an error in a change of 0.41 eV, against a bar of 0.30 and 0.82 for predicting no change", "least_change_taken_as_resolved": "0.45 eV"}}}, "warnings": ["Nothing tests how far the two crystals would react in time, or whether this interface could be grown. Other faces, endings or oxygen contents can give very different values."], "caution": "Some of these results are doubtful; see the notes after them.", "substrate": {"formula": "TaN", "space_group": "P-62m", "lattice_lengths_A": [5.193, 5.193, 2.905], "face": "(10-11)", "cells_in_the_ending": 1, "outer_planes_before_relaxing": "N, Ta at 0.6 Å, TaN at 1.0 Å, Ta at 1.4 Å", "on_the_relaxed_bare_face": "each element's outermost atom lies at a depth of 0.0 Å for N and 0.6 Å for Ta", "bare_work_function_eV": 4.1}, "film": {"formula": "LiTl", "space_group": "Pm-3m", "lattice_lengths_A": [3.43, 3.43, 3.43], "face": "(110)", "cells_in_the_ending": 1, "outer_planes_before_relaxing": "LiTl, LiTl at 2.4 Å", "on_the_relaxed_bare_face": "each element's outermost atom lies at a depth of 0.0 Å for Li and 0.1 Å for Tl", "note": "The lattice lengths are the unstrained crystal's, and the bare levels the strained film's.", "bare_work_function_eV": 3.66}, "fit": "5 cells of LiTl(110) on 3 of TaN(10-11), with [1-1-1] along [11-2-3], in 83.4 Å² and 140 atoms; the film is strained by +4.3% and −3.8% in the plane and −0.9% along its normal", "values": {"work_of_separation_J_per_m2": 1.86, "shortest_distance_across_A": 1.93, "contact_potential_eV": -0.44}, "standard_errors": {}, "definitions": {"work_of_separation_J_per_m2": "The energy to part the interface into two relaxed slabs, with the film still strained.", "shortest_distance_across_A": "The shortest distance between an atom of the substrate and one of the film.", "contact_potential_eV": "The film's work function less the substrate's, on the bare faces that join."}, "search": ["the learned potential PET-MAD, with D3's dispersion, relaxed 32 placings, and has a work of separation of 1.89 J/m² for this one", "TaN ends, before relaxing and in one cell of its face, in N, Ta at 0.6 Å, TaN at 1.0 Å, Ta at 1.4 Å", "LiTl ends, before relaxing and in one cell of its face, in LiTl, LiTl at 2.4 Å"], "other_endings": [], "bonding": "shortest distance across 1.93 Å (Li–N, the film's atom first); contacts within 1.17 times their covalent radii and 0.7 Å of both atoms' shortest: Li–N 4.8 per nm² at 1.93–2.08 Å, Tl–Ta 12.0 per nm² at 2.83–3.41 Å, Li–Ta 2.4 per nm² at 3.00–3.42 Å", "structure": {"cell_A": [[-2.596, 5.354, 0.0], [-12.982, -5.354, 0.0], [0.0, 0.0, 38.4]], "symbols": "N Ta Ta N Ta N N Ta Ta N Ta N N Ta Ta N Ta N N Ta Ta N Ta N N Ta Ta N Ta N N Ta Ta N Ta N N Ta Ta N Ta N N Ta Ta N Ta N N Ta Ta N Ta N N Ta Ta N Ta N N Ta Ta N Ta N N Ta Ta N Ta N N Ta Ta N Ta N N Ta Ta N Ta N N Ta Ta N Ta N Li Tl Li Tl Li Tl Li Tl Li Tl Li Tl Li Tl Li Tl Li Tl Li Tl Li Tl Li Tl Li Tl Li Tl Li Tl Li Tl Li Tl Li Tl Li Tl Li Tl Li Tl Li Tl Li Tl Li Tl Li Tl", "substrate_atoms": 90, "positions_from_the_learned_potential_A": [[-1.62, -0.64, 7.68], [-5.15, 3.07, 8.28], [-7.79, 0.84, 8.56], [-9.79, 1.02, 8.46], [-5.17, -0.99, 8.93], [-6.8, 2.4, 9.48], [-4.18, 3.25, 10.05], [-5.2, 1.42, 10.58], [-2.61, -0.6, 10.97], [-4.63, -0.63, 10.98], [-7.79, 2.68, 11.38], [-6.77, 0.85, 11.94], [-9.37, 1.68, 12.47], [-5.19, -0.15, 13.02], [-5.19, 3.15, 13.43], [-7.23, 3.15, 13.43], [-7.79, 1.11, 13.84], [-4.18, 4.63, 14.38], [-9.38, 0.11, 14.92], [-5.19, -1.73, 15.48], [-5.2, 1.58, 15.88], [-7.23, 1.58, 15.89], [-2.59, -0.48, 16.28], [-4.18, 3.05, 16.82], [-4.21, -1.43, 17.41], [-7.82, 1.98, 17.95], [-10.46, 0.04, 18.37], [-1.97, -0.01, 18.28], [-5.22, 3.28, 18.69], [-9.46, 1.55, 19.15], [-12.01, -0.64, 7.68], [-12.94, -2.28, 8.28], [-2.6, 0.84, 8.56], [-4.59, 1.02, 8.46], [-2.57, 4.36, 8.93], [-1.61, 2.4, 9.48], [-11.97, -2.11, 10.05], [-12.98, -3.94, 10.58], [-12.99, -0.6, 10.97], [-15.02, -0.63, 10.98], [-2.59, 2.68, 11.38], [-1.58, 0.85, 11.94], [-4.18, 1.68, 12.47], [-2.6, 5.2, 13.02], [-12.98, -2.2, 13.43], [-2.04, 3.15, 13.43], [-2.6, 1.11, 13.84], [-11.97, -0.72, 14.37], [-4.18, 0.1, 14.93], [-2.6, 3.63, 15.47], [-12.98, -3.77, 15.87], [-2.02, 1.58, 15.88], [-13.0, -0.47, 16.25], [-11.98, -2.27, 16.8], [-14.6, -1.44, 17.36], [-2.59, 1.99, 17.92], [-5.23, 0.08, 18.34], [-12.46, 0.01, 18.24], [-12.99, -2.02, 18.66], [-4.2, 1.57, 19.14], [-6.82, -0.64, 7.68], [-7.75, -2.28, 8.28], [-12.99, 0.84, 8.56], [-12.38, -4.34, 8.46], [-10.36, -0.99, 8.93], [-9.4, -2.96, 9.48], [-6.78, -2.11, 10.05], [-10.39, 1.42, 10.58], [-7.8, -0.6, 10.97], [-9.83, -0.63, 10.98], [-10.38, -2.67, 11.38], [-11.97, 0.85, 11.94], [-11.97, -3.67, 12.47], [-10.39, -0.15, 13.02], [-7.79, -2.2, 13.43], [-9.83, -2.2, 13.43], [-10.39, -4.24, 13.83], [-6.78, -0.73, 14.38], [-14.58, 0.11, 14.91], [-10.39, -1.72, 15.47], [-10.4, 1.58, 15.87], [-9.83, -3.77, 15.86], [-7.79, -0.47, 16.27], [-6.78, -2.3, 16.81], [-9.42, -1.44, 17.38], [-10.43, -3.36, 17.9], [-12.97, -5.24, 18.35], [-7.23, -0.02, 18.25], [-7.83, -2.09, 18.64], [-12.01, -3.71, 19.28], [-15.3, -0.22, 30.72], [-2.58, -0.75, 30.63], [-1.79, 0.85, 28.19], [-3.08, 3.53, 28.37], [-15.29, -0.22, 25.91], [-2.56, -0.75, 25.91], [-1.76, 0.87, 23.53], [-3.13, 3.46, 23.58], [-13.2, -3.93, 20.92], [-2.41, -0.77, 21.29], [-3.88, 1.92, 30.72], [-6.73, 1.39, 30.63], [-5.94, 2.99, 28.19], [-4.64, 0.31, 28.37], [-3.86, 1.92, 25.91], [-6.72, 1.39, 25.91], [-5.97, 2.94, 23.6], [-4.66, 0.27, 23.45], [-3.78, 1.68, 21.01], [-6.7, 1.52, 21.04], [-5.43, -1.29, 30.72], [-8.29, -1.82, 30.63], [-7.5, -0.22, 28.19], [-8.8, 2.46, 28.37], [-5.42, -1.29, 25.91], [-8.28, -1.82, 25.91], [-7.58, 0.11, 23.54], [-8.86, 2.74, 23.45], [-5.38, -1.3, 20.93], [-8.43, -1.23, 21.26], [-9.59, 0.85, 30.72], [-12.44, 0.32, 30.63], [-9.06, -3.43, 28.19], [-10.35, -0.76, 28.37], [-9.57, 0.85, 25.91], [-12.43, 0.32, 25.91], [-8.98, -3.64, 23.41], [-10.34, -1.02, 23.58], [-9.74, 1.43, 21.04], [-12.09, -0.18, 21.14], [-11.15, -2.36, 30.72], [-14.0, -2.9, 30.63], [-13.21, -1.29, 28.19], [-11.91, -3.97, 28.37], [-11.13, -2.36, 25.91], [-13.99, -2.89, 25.91], [-13.23, -1.52, 23.47], [-11.82, -4.12, 23.41], [-10.78, -2.81, 20.64], [-1.9, 3.78, 20.81]], "relaxed_positions_A": [[-1.62, -0.64, 7.68], [-5.15, 3.07, 8.28], [-7.79, 0.84, 8.56], [-9.79, 1.02, 8.46], [-5.17, -0.99, 8.93], [-6.8, 2.4, 9.48], [-4.18, 3.25, 10.05], [-5.2, 1.42, 10.58], [-2.61, -0.6, 10.97], [-4.63, -0.63, 10.98], [-7.79, 2.68, 11.38], [-6.77, 0.85, 11.94], [-9.37, 1.68, 12.47], [-5.19, -0.15, 13.02], [-5.19, 3.15, 13.43], [-7.23, 3.15, 13.43], [-7.79, 1.11, 13.84], [-4.17, 4.63, 14.38], [-9.37, 0.1, 14.91], [-5.19, -1.73, 15.49], [-5.2, 1.59, 15.87], [-7.23, 1.58, 15.87], [-2.59, -0.48, 16.28], [-4.16, 3.05, 16.82], [-4.19, -1.45, 17.38], [-7.8, 1.98, 17.95], [-10.43, 0.05, 18.32], [-1.98, -0.01, 18.25], [-5.19, 3.26, 18.69], [-9.42, 1.56, 19.16], [-12.01, -0.64, 7.68], [-12.94, -2.28, 8.28], [-2.6, 0.84, 8.56], [-4.59, 1.02, 8.46], [-2.57, 4.36, 8.93], [-1.61, 2.4, 9.48], [-11.97, -2.11, 10.05], [-12.98, -3.94, 10.58], [-12.99, -0.6, 10.97], [-15.02, -0.63, 10.98], [-2.59, 2.68, 11.38], [-1.58, 0.85, 11.94], [-4.18, 1.68, 12.47], [-2.6, 5.2, 13.02], [-12.98, -2.2, 13.43], [-2.04, 3.15, 13.43], [-2.6, 1.1, 13.84], [-11.96, -0.72, 14.37], [-4.18, 0.1, 14.92], [-2.6, 3.62, 15.48], [-12.98, -3.76, 15.86], [-2.04, 1.58, 15.86], [-12.99, -0.47, 16.26], [-11.96, -2.28, 16.8], [-14.59, -1.45, 17.35], [-2.58, 1.99, 17.92], [-5.23, 0.08, 18.31], [-12.45, 0.01, 18.22], [-12.97, -2.03, 18.66], [-4.18, 1.57, 19.14], [-6.82, -0.64, 7.68], [-7.75, -2.28, 8.28], [-12.99, 0.84, 8.56], [-12.38, -4.34, 8.46], [-10.36, -0.99, 8.93], [-9.4, -2.96, 9.48], [-6.78, -2.11, 10.05], [-10.39, 1.42, 10.58], [-7.8, -0.6, 10.97], [-9.83, -0.63, 10.98], [-10.38, -2.67, 11.38], [-11.97, 0.85, 11.94], [-11.97, -3.67, 12.47], [-10.39, -0.15, 13.02], [-7.79, -2.2, 13.43], [-9.83, -2.2, 13.43], [-10.39, -4.25, 13.83], [-6.77, -0.72, 14.38], [-14.57, 0.1, 14.9], [-10.39, -1.72, 15.47], [-10.39, 1.58, 15.86], [-9.84, -3.77, 15.85], [-7.79, -0.48, 16.27], [-6.76, -2.31, 16.81], [-9.4, -1.45, 17.36], [-10.41, -3.36, 17.9], [-12.97, -5.25, 18.3], [-7.23, -0.03, 18.24], [-7.81, -2.1, 18.66], [-11.99, -3.71, 19.26], [-15.27, -0.24, 30.77], [-2.55, -0.78, 30.67], [-1.76, 0.83, 28.23], [-3.06, 3.5, 28.41], [-15.26, -0.24, 25.96], [-2.54, -0.78, 25.96], [-1.77, 0.89, 23.52], [-3.08, 3.51, 23.61], [-13.23, -3.95, 20.91], [-2.43, -0.74, 21.28], [-3.85, 1.9, 30.77], [-6.7, 1.36, 30.67], [-5.92, 2.97, 28.23], [-4.61, 0.29, 28.41], [-3.83, 1.9, 25.96], [-6.69, 1.36, 25.96], [-5.93, 2.93, 23.63], [-4.67, 0.27, 23.5], [-3.81, 1.66, 21.04], [-6.68, 1.43, 21.07], [-5.41, -1.31, 30.77], [-8.26, -1.85, 30.67], [-7.47, -0.24, 28.23], [-8.77, 2.43, 28.41], [-5.39, -1.31, 25.96], [-8.25, -1.85, 25.96], [-7.59, 0.07, 23.59], [-8.81, 2.72, 23.49], [-5.35, -1.38, 20.93], [-8.42, -1.32, 21.32], [-9.56, 0.83, 30.77], [-12.42, 0.29, 30.67], [-9.03, -3.46, 28.23], [-10.33, -0.78, 28.41], [-9.55, 0.83, 25.96], [-12.4, 0.29, 25.96], [-8.98, -3.64, 23.44], [-10.32, -0.98, 23.63], [-9.68, 1.37, 21.06], [-12.11, -0.18, 21.14], [-11.12, -2.38, 30.77], [-13.97, -2.92, 30.67], [-13.19, -1.32, 28.23], [-11.88, -3.99, 28.41], [-11.1, -2.38, 25.96], [-13.96, -2.92, 25.96], [-13.21, -1.52, 23.51], [-11.82, -4.08, 23.44], [-10.78, -2.82, 20.69], [-1.98, 3.77, 20.76]], "largest_force_eV_per_A": 0.042}, "notes_on_the_results": {"warnings": ["The joined cell has rearranged, moving an atom of Li in LiTl by 1.8 Å, and another search could end elsewhere."]}, "run_times": ["structure search with the learned potential PET-MAD and D3 (140 atoms): 185 s on 16 vCPUs (AMD EPYC).", "r²SCAN+rVV10 relaxation of a slab in our DFT code, 3 runs (50 to 140 atoms): 21 to 435 s each on 16 vCPUs (AMD EPYC).", "r²SCAN+rVV10 single point of a slab in our DFT code, 3 runs (50 to 140 atoms): 25 to 152 s each on 16 vCPUs (AMD EPYC, Intel Xeon)."]}